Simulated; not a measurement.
{"formula": "GaAl3P4", "space_group": "P-43m", "property": "surface energy and band edges", "of": {"face": "(1 1 0)", "terminations": ["Al2P2, with GaAlP2 at 1.94 Å beneath it as cut", "GaAlP2, with Al2P2 at 1.94 Å beneath it as cut"]}, "method": {"name": "r²SCAN on a slab, with HSE06 for the band edges that are marked so", "program": "dft", "known_error": "In our tests on ten faces, ionisation energies were on average 0.4 eV off in HSE06 and 0.8 in r²SCAN, and up to 1.1 and 1.7 too low (MgO), and seven faces' affinities 0.3 and 0.4 eV off on average, and up to 0.9 and 1.2; the surface energy is untested."}, "notes": ["The band edges are the crystal's own, and leave out the face's states in the gap, which either side may hold.", "The cut breaks 7.1 Al–P (2.37 Å) and 2.4 Ga–P (2.37 Å) bonds per nm², for the two new faces together.", "The slab's two sides differ, so its energy and stress are their means, and any pair of numbers is in the order of the terminations.", "The slab is bare and stoichiometric. A learned potential (PET-OMat) chose its cut and starting positions, from which r²SCAN relaxed it, with its middle held. A reconstruction may have been missed.", "The remaining notes are on the crystal's structure and ground state.", "The gap in r²SCAN is typically 20 to 30% too narrow, by our tests."], "structure": {"cell": {"a": 5.474}, "sites": [["Ga", "1a", 0, 0, 0], ["Al", "3c", 0, 0.5, 0.5], ["P", "4e", 0.2502, 0.2502, 0.2502]], "relaxed_in": "r²SCAN", "starting_structure": "an ordered model of a disordered alloy, made by putting other elements into a structure from the Materials Project or the Crystallography Open Database and relaxing it with the learned potential PET-OMat", "slab": {"atoms": 40, "thickness_A": 19.4, "surface_cell": {"a": 5.47, "b": 7.74, "gamma": 90.0}}}, "values": {"mean_surface_energy_J_per_m2": 1.01, "ionisation_energy_eV": [5.82, 5.91], "electron_affinity_eV": [3.88, 3.97], "ionisation_energy_hse06_eV": [6.07, 6.15], "electron_affinity_hse06_eV": [3.76, 3.84], "empty_surface_states_below_conduction_bottom_eV": 0.41, "mean_tensile_surface_stress_averaged_over_directions_N_per_m": 0.6, "outer_atoms_move_out_from_slab_middle_A": [{"P": 0.18, "Al": -0.42}, {"Ga": -0.44, "Al": -0.44, "P": 0.17}]}, "ground_state": {"method": "r²SCAN", "program": "dft", "energy_above_hull_meV_per_atom": 3, "magnetic_order": "none"}, "run_times": {"this_property": ["The learned potential PET-OMat, first guess at the structure, which DFT may not use (8 atoms): 8 s on 4 vCPUs (Intel Xeon).", "The learned potential PET-OMat, screening and relaxations of candidate slabs, 3 runs (at most 128 atoms): from 39 s (1 face) to 2.6 min (9 faces) on 16 vCPUs (Intel Xeon), summing to 4.3 min.", "r²SCAN single point, 8 runs (cell with vacuum): from 16 s (40 atoms, 12 k-points) to 2.0 min (64 atoms, 50 k-points) on 16 vCPUs (AMD EPYC), summing to 4.9 min.", "r²SCAN single point, 12 runs: from 5 s (8 atoms, 80 k-points) to 37 s (8 atoms, 1,350 k-points) on 4 vCPUs (AMD EPYC), summing to 3.5 min.", "r²SCAN relaxation in a fixed cell, 6 runs (cell with vacuum): from 7 s (24 atoms, 9 k-points, 4 steps) to 1.9 min (128 atoms, 4 k-points, 9 steps) on 16 vCPUs, summing to 3.6 min.", "r²SCAN single point with band energies, 3 runs (cell with vacuum): from 17 s (32 atoms, 16 k-points, bands at 24 k-points) to 1.9 min (128 atoms, 4 k-points, bands at 12 k-points) on 16 vCPUs (AMD EPYC), summing to 2.8 min.", "r²SCAN single point with band energies (8 atoms, 54 k-points, bands at 1 k-point): 5 s on 4 vCPUs (AMD EPYC).", "HSE06 single point with band energies (8 atoms, 54 k-points, bands at 1 k-point): 12 s on 16 vCPUs (Intel Xeon).", "HSE06 single point, 3 runs (cell with vacuum): from 90 s (24 atoms, 6 k-points) to 9.6 min (80 atoms, 2 k-points) on 16 vCPUs (AMD EPYC), summing to 13 min.", "Together these used 7.9 vCPU-hours.", "These runs were for 4 cuts of its faces together."]}}